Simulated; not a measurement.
{"material": "amorphous Hf₇₁Mg₁₆Ti₁₃ oxide", "family": "amorphous high-κ oxides", "design": {"base": "Hf", "second": "Mg", "second_percent": 16, "third": "Ti", "third_percent": 13, "fourth": null, "fourth_percent": 0, "nitrogen": 0}, "nominal_atomic_percent": {"Hf": 25.0, "Mg": 5.63, "O": 64.79, "Ti": 4.58}, "method": "The learned potential PET-MAD-S 1.6 cooled 6 melts of about 100 atoms (starting temperature 4200 to 4500 K) at 92 to 290 K/ps, with its pressure corrected to DFT's, to 45% of their starting temperature, and then to 300 K in a few ps. r²SCAN+rVV10 then relaxed each glass's atoms and volume at 0 K. Springs kept the hot anions from pairing. So fast a quench leaves more disorder than a real glass has, and the composition may really crystallise or unmix. VASP then calculated the cells in r²SCAN+rVV10 at one k-point, without spin. A cell counts as relaxed if no force is over 0.15 eV/Å. A learned potential proposes how the ions follow a strain or a field, and directions in which it slides are pinned. That can leave one cell's modulus a fifth too high. The moduli are Voigt's averages, an upper bound. Neighbours are counted within 1.32 times the cation's usual distance to its three nearest anions, and their means are over the cations. The mean bond length averages each kind of bond's median. The formation energy is from the elements' crystals and molecules, whose runs had their own cutoff and k-meshes, with no correction. The electrons' responses are plain r²SCAN's. The spectrum is of independent electrons on a finer mesh, with the empty bands raised by HSE06's shift. Tauc's line is fitted where α is 30,000 to 200,000 per cm, and no gap is given where it ends well below the cells' lowest transitions. The index is at 633 nm, from ε∞ in a finite field, with that spectrum's dispersion.", "check_against_measurements": {"summary": "Against measurements on dense films and bulk glasses of oxides and oxynitrides, this method's mean error, and its root-mean-square error in a change, were: density 1% low and 5% (45 cases); Young's modulus 18% low and 21% (29 cases); index 1% high and 3% (34 cases); dielectric constant κ 3% low and 37% (76 cases); Tauc gap 13% low and 23% (31 cases, and 1 with no value). Over amorphous materials of all sorts, they were 1% high and 2% for 50 bond lengths, and 1% high and 13% for 53 coordination numbers. No formation energy or thermal conductivity was compared.", "properties": {"density": {"bar": "met", "least_change_taken_as_resolved": "12%"}, "Young's modulus": {"bar": "missed, with an error in a change of 21% (23% among films), against a bar of 11% and 64% for predicting no change", "least_change_taken_as_resolved": "26%"}, "refractive index": {"bar": "missed, with an error in a change of 4.1% among films, against a bar of 3.5% and 19% for predicting no change", "least_change_taken_as_resolved": "7%"}, "dielectric constant κ": {"bar": "missed, with an error in a change of 37% (45% among films), against a bar of 15% and 90% for predicting no change", "least_change_taken_as_resolved": "57%"}, "Tauc gap": {"bar": "missed, with an error in a change of 23%, against a bar of 9% and 39% for predicting no change", "least_change_taken_as_resolved": "26%"}, "mean bond length": {"bar": "missed, with an error in a change of 2.7% among films, against a bar of 2% and 22% for predicting no change", "least_change_taken_as_resolved": "4%"}, "mean coordination number": {"bar": "missed, with an error in a change of 13% (15% among films), against a bar of 10% and 69% for predicting no change", "least_change_taken_as_resolved": "17%"}}}, "density_g_per_cm3": {"mean": 8.197, "standard_error": 0.058, "cells": 6}, "youngs_modulus_gpa": {"mean": 145.829, "standard_error": 2.825, "cells": 6}, "refractive_index": {"mean": 2.099, "standard_error": 0.011, "cells": 4}, "static_dielectric_constant": {"mean": 20.795, "standard_error": 0.831, "cells": 4}, "tauc_gap_ev": {"mean": 4.361, "standard_error": 0.107, "cells": 4}, "mean_coordination": {"mean": 6.137, "standard_error": 0.046, "cells": 6}, "mean_bond_length_angstrom": {"mean": 2.081, "standard_error": 0.005, "cells": 6}, "formation_energy_ev_per_atom": {"mean": -3.593, "standard_error": 0.004, "cells": 6}, "reuss_lower_bound_on_youngs_modulus_gpa": 132.533, "neighbours": {"Hf": {"O": {"number": 6.453, "median_distance_angstrom": 2.108}}, "Mg": {"O": {"number": 5.382, "median_distance_angstrom": 2.058}}, "O": {"Hf": {"number": 2.495, "median_distance_angstrom": 2.108}, "Mg": {"number": 0.472, "median_distance_angstrom": 2.058}, "Ti": {"number": 0.371, "median_distance_angstrom": 1.932}}, "Ti": {"O": {"number": 5.333, "median_distance_angstrom": 1.932}}}, "spectrum": {"note": "Near and below the gap it includes the defect states that so fast a quench leaves.", "photon_energy_ev": [3.4, 3.9, 4.4, 4.9, 5.4, 5.9, 6.4, 6.9, 7.4], "epsilon_2": [0.0, 0.0, 0.004, 0.144, 0.745, 1.308, 1.784, 2.511, 3.739]}, "notes_on_the_results": {"remarks": ["1 of the 6 melts showed Bragg peaks at first, and ended amorphous only when cooled again, faster.", "HSE06's highest filled and lowest empty levels at Γ, which may be a defect's, lie 4.29, 4.81, 4.61, 4.77 eV apart in the cells. It puts the six levels on each side of the gap 1.25 eV further apart, on average, than r²SCAN does.", "Tauc's line is fitted to the cells' mean r²SCAN spectrum of independent electrons, raised by that much, where α is 30,000 to 200,000 cm⁻¹. α first reaches 10,000 cm⁻¹ at 4.85 eV and 100,000 cm⁻¹ at 5.50 eV.", "The cells' own indices are 2.101, 2.068, 2.118, 2.109, and those cells' mean density is 8.258 g/cm³."]}, "run_times": ["melt and quench on the learned potential PET-MAD-S 1.6 (with VASP's single points, to correct its pressure), 6 runs (99 to 102 atoms): 3,311 to 8,862 s each on 4 vCPUs (AMD EPYC, Intel Xeon).", "r²SCAN+rVV10 relaxation in VASP, 6 runs (99 to 102 atoms): 427 to 1,052 s each on 16 vCPUs (AMD EPYC, Intel Xeon).", "r²SCAN response to a field in VASP, 4 runs (99 to 102 atoms): 798 to 1,708 s each on 16 vCPUs (AMD EPYC, Intel Xeon).", "r²SCAN+rVV10 force constants in VASP, 4 runs (99 to 102 atoms): 772 to 1,801 s each on 16 vCPUs (AMD EPYC).", "r²SCAN+rVV10 elastic constants in VASP, 6 runs (99 to 102 atoms): 971 to 6,017 s each on 16 vCPUs (AMD EPYC, Intel Xeon).", "HSE06 levels in VASP, 4 runs (99 to 102 atoms): 293 to 337 s each on 16 vCPUs (AMD EPYC).", "r²SCAN optical spectrum in VASP, 4 runs (99 to 102 atoms): 707 to 1,255 s each on 16 vCPUs (AMD EPYC, Intel Xeon)."]}